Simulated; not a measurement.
{"formula": "MgZn7O8", "space_group": "P3m1", "property": "point defect", "of": {"defect": "Cl on O's site", "site": ["O", "1b", "1/3", "2/3", 0.8799]}, "method": {"name": "r²SCAN supercell at one k-point, searched from several starting structures in PBEsol, relaxed in VASP, given its energies by single points in our DFT code, corrected for its size, and set against HSE06's band edges", "program": "VASP 6.6.1 for the supercells' structures, with our DFT code for their energies, our DFT code for the band edges and the permittivity, and pydefect 0.10.1 for the correction", "known_error": "Twenty donors' levels were 0.15 eV from measured ones on average, but the seven deeper than 0.1 eV were 0.4 off and the worst 1.4; formation energies were 0.5 eV off for Schottky and Frenkel pairs, nearly all in halides, and a like calculation of neutral oxygen vacancies was 0.8 eV off. All those tests but the oxygen vacancies' had VASP's energies for the supercells, and not our DFT code's. The cells weren't relaxed again in our DFT code, which would usually change the energies only slightly."}, "notes": ["The remaining notes are on the crystal's structure and ground state.", "The gap of an oxide of Zn, Cd, In or tetravalent Sn in r²SCAN is often half the real one."], "caution": "Some of these results are doubtful; see the notes after them.", "values": {"host_band_gap_eV": 2.82, "stable_charges": [1, 0], "further_charges_may_be_stable": true, "transition_levels": [{"charges": "+1/0", "above_valence_band_eV": 2.77, "below_conduction_band_eV": 0.04, "kind": "shallow donor"}], "formation_energy_with_fermi_level_at_valence_band_top_eV": {"+1": -1.89, "0": 0.88}, "formation_energy_with_fermi_level_in_mid_gap_eV": -0.48, "growth_for_these_energies": {"favours_the_defect": "most", "chemical_potentials_from_elements_at_0_K_eV": {"Cl": -2.07, "O": -3.27}, "in_equilibrium_with": ["the phases into which the crystal would decompose, in its place", "elemental Zn", "solid MgO from the Materials Project", "solid ZnCl₂ from the Materials Project"]}}, "structure": {"cell": {"a": 6.478, "c": 5.199}, "sites": [["Mg", "1a", 0, 0, 0], ["Zn", "1b", "1/3", "2/3", 0.4987], ["Zn", "3d", 0.5007, 0.4993, 0.998], ["Zn", "3d", 0.8332, 0.1668, 0.5005], ["O", "1a", 0, 0, 0.3792], ["O", "1b", "1/3", "2/3", 0.8799], ["O", "3d", 0.5001, 0.4999, 0.3796], ["O", "3d", 0.8342, 0.1658, 0.8809]], "relaxed_in": "r²SCAN", "starting_structure": "a calculated one from the Materials Project"}, "ground_state": {"method": "r²SCAN", "program": "our DFT code", "energy_above_hull_meV_per_atom": 12, "magnetic_order": "none"}, "notes_on_the_results": {"notes": ["Charges from +1 to −1 were calculated, in a supercell of 96 atoms whose images lie 10.4 Å apart. There, at one mean-value k-point, away from Γ, VASP relaxed nine defect structures with PBEsol, and then, with r²SCAN, the best at each charge that the defect held. A relaxation stops, often at its first step in the second functional, once it is predicted to gain under 4 meV more in the first or 8 meV in the second, and that gain is counted. One that runs out of steps may have up to 50 meV left. The size correction (after Kumagai and Oba) uses a static permittivity of 8.2 to 9.1 by axis. Of three sites it is on the one that is lowest at a charge of +1, by 0.18 and 0.35 eV in PBEsol. Its other charges were started only there, and on another site its levels may differ. Of the four sites that O has, only three were calculated.", "Aligned by the mean electrostatic potential, HSE06's valence-band top lies 0.92 eV below r²SCAN's, and its conduction-band bottom 0.36 eV above r²SCAN's, whose gap is 1.54 eV with the supercell's settings. Unless it is said below, a deep level stays put while those edges move, so its depth changes by that edge's shift.", "The formation energies and levels are from single points in our DFT code with r²SCAN, at the same k-point, on the structures that VASP relaxed: the perfect cell's and the defect's at a charge of +1. The elements' energies are our DFT code's too, as the chemical potentials are. The structures, the spins, the orbitals that decide which states count and the band masses are VASP's. So are r²SCAN's own gap and band edges above.", "The level (+1/0) is shallow: no deeper state of its electron was found by a search that began in PBEsol, and a hydrogen-like model with a calculated band mass of 0.23 free-electron masses binds it by roughly 0.044 eV.", "At a charge of +1, it has 4 Zn at 2.38 to 2.41 Å, where O had 4 Zn at 1.98 Å.", "These energies put the crystal 12 meV per atom above its competing phases of other formulas, which is within the functional's error, so it is taken as level with them, which narrows the chemical potentials' range or fixes them.", "At a charge of −1 the extra electrons spread widely from each of the search's usual starting structures that settled in PBEsol, whose conduction band lies too low. So three distorted starting structures were relaxed again at a k-point where that band lies 1.13 eV higher. None gave a settled structure with those electrons localised in the gap. A DX centre isn't ruled out.", "Cl₂ and O₂ are taken as no richer than at 1000 K and 1 bar, and all else is at 0 K. With the Fermi level less than 1.89 eV above the valence-band top its energy is below zero, so it would form until it had pushed the Fermi level back.", "Only the nearest neighbours are listed, so longer bonds may be left out. HSE06 often makes so wide a gap too narrow, by a few tenths of an eV or, in the widest, by over 2 eV, so levels may lie further from one edge or both than is given, and one just inside the true gap may be missed. The edges' error also passes into the formation energies of charged states, and of those with a shallow or localised carrier."]}, "run_times": {"this_property": ["Our DFT code, r²SCAN single point, 3 runs: from 10 s (16 atoms, 60 k-points) to 38 s (96 atoms, 1 k-point, charged cell) on 4 vCPUs (Intel Xeon), summing to 78 s.", "Our DFT code, HSE06 single point (16 atoms, 60 k-points): 25 s on 16 vCPUs (AMD EPYC).", "Our DFT code, r²SCAN single point with band energies (16 atoms, 150 k-points, bands at 4 k-points): 10 s on 4 vCPUs (AMD EPYC).", "Our DFT code, r²SCAN DFPT Γ-point phonons, permittivity and Born charges with their ground state (16 atoms, 150 k-points, further k-points of its own for the field's response): 1.8 min on 16 vCPUs (Intel Xeon).", "pydefect, finite-size charge corrections, 8 runs: 2 to 3 s each on 4 vCPUs, summing to 17 s.", "Its runs, timed or not, include those on the perfect crystal, and any on an element, but not those behind its hull of competing phases."]}}